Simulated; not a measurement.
{"formula": "CaBiAlO4", "space_group": "Cmcm", "property": "refractive index and optical absorption", "method": {"name": "r²SCAN with spin–orbit coupling, by independent particles, with the shift that would give HSE06's gap without the coupling, and without excitons, local fields or phonons", "program": "dft", "known_error": "In our tests it missed 15 measured gaps of compounds of Tl, Pb or Bi by 0.4 eV on average, mostly too low, and eight refractive indices were 4% too high."}, "notes": ["Each transition is smeared by 0.1 eV, which limits how well an onset is placed.", "The remaining notes are on the crystal's structure and ground state.", "With spin–orbit coupling a gap in r²SCAN is usually too narrow, so it needn't be nearer the real one than the gap without."], "caution": "Some of these results are doubtful; see the notes after them.", "structure": {"cell": {"a": 5.912, "b": 9.34, "c": 7.184}, "sites": [["Ca", "4a", 0, 0, 0], ["Bi", "4c", 0, 0.3291, 0.25], ["Al", "4c", 0, 0.6476, 0.25], ["O", "8f", 0, 0.2458, 0.5533], ["O", "8g", 0.2268, 0.5175, 0.25]], "relaxed_in": "r²SCAN", "starting_structure": "a calculated one from the Alexandria database"}, "values": {"refractive_index_at_long_wavelengths": 2.12, "electronic_permittivity": 4.51, "refractive_index_at_589_nm": 2.25, "refractive_index_at_589_nm_by_polarisation": {"along a": 2.18, "along b": 2.26, "along c": 2.3}, "birefringence_at_long_wavelengths": 0.096, "birefringence_at_589_nm": 0.119, "abbe_number": null, "onset_of_direct_absorption_at_1_per_μm_eV": 2.89, "onset_above_band_gap_eV": 0.49, "onset_of_direct_absorption_at_10_per_μm_eV": 3.16, "direct_absorption_at_589_nm_per_μm": 0, "efficiency_of_an_ideal_solar_cell_0.5_μm_thick_by_direct_absorption_percent": 4.9}, "ground_state": {"method": "r²SCAN", "program": "dft", "energy_above_hull_meV_per_atom": 104, "magnetic_order": "none"}, "notes_on_the_results": {"notes": ["Every transition is moved up by 0.63 eV, which without the coupling would make the least direct gap 3.49 eV, as in HSE06. The coupling narrows r²SCAN's least direct gap by 0.68 eV, to 2.19 eV, which the shift makes 2.81 eV. It narrows r²SCAN's band gap by 0.49 eV, and the same change turns the 2.89 eV in HSE06 into 2.40 eV.", "The polarisations' onsets lie close together: their spread, from where one reaches 1 per μm to where all do, is 0.05 eV.", "Up to 10 eV, the mean ε₂, smoothed by 0.1 eV, has peaks of 3.2 at 4.6 eV, 4.4 at 5.7 eV and 3.5 at 7.9 eV.", "The mean index rises by 0.1287 from 656 to 486 nm, for an Abbe number of 9.7, which doesn't count, since with phonons the crystal would absorb some of that light across its indirect gap.", "Sunlight (AM1.5G) offers 7.5 mA/cm² above the band gap of 2.40 eV, of which a film 500 nm thick on a mirror, with no reflection at its front, absorbs 2.6 by direct transitions. With only the radiative loss of a perfect absorber with that gap, a film's efficiency would be 4.9%. With so indirect a gap a real film also absorbs with a phonon's help, as silicon does, and could be far more efficient.", "Without the coupling, by the same functional and shift, absorption would reach 1 per μm at 3.50 eV, which is 0.61 eV above its band gap of 2.89 eV; the index at 589 nm would be 2.16; the Abbe number would be 15.8; a film's efficiency would be 1.0%.", "The remaining notes are on the crystal's structure and ground state.", "Without spin–orbit coupling, a wide gap in r²SCAN of an oxide of Bi is typically within about 10% of the measured edge of absorption."]}, "run_times": {"this_property": ["r²SCAN single point (14 atoms, 48 k-points): 7 s on 4 vCPUs (AMD EPYC).", "HSE06 single point with band energies (14 atoms, 48 k-points, bands at 5 k-points): 18 s on 16 vCPUs (AMD EPYC).", "r²SCAN+SOC single point with band energies (14 atoms, 48 k-points, with a search for the band edges over many further k-points): 11 s on 16 vCPUs (AMD EPYC).", "r²SCAN+SOC single point with independent-particle optics (14 atoms, 84 k-points, 5,376-point k-mesh for the optics, 210 bands): 13 min on 16 vCPUs (AMD EPYC).", "r²SCAN single point with independent-particle optics (14 atoms, 84 k-points, 5,376-point k-mesh for the optics, 105 bands): 81 s on 16 vCPUs (AMD EPYC).", "r²SCAN single point with independent-particle optics (14 atoms, 96 k-points, 48-point k-mesh for the optics, 105 bands, k·p interpolation between the k-points): 65 s on 4 vCPUs (AMD EPYC).", "Together these used 4.1 vCPU-hours."]}}